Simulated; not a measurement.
{"formula": "Er2Ni2In", "space_group": "Cmmm", "property": "surface energy and work function", "of": {"face": "(0 1 0)", "terminations": ["Er, with Ni at 0.85 Å beneath it as cut", "In, with Er at 1.96 Å beneath it as cut"]}, "method": {"name": "r²SCAN on a slab", "program": "our DFT code", "known_error": "In our r²SCAN tests, work functions were 0.2 eV too low on average and up to 0.7 (37 faces of 16 crystals), and five elements' mean surface energies within 21% of measurement; compounds' are untested."}, "notes": ["The slab has no spin, so any moment that Ni would take up at the face is left out.", "The surface stress is rough: in our test on one face of a metal, it went from 0.8 to 1.9 N/m with the mesh and the thickness.", "The cut breaks 28.8 Er–In (3.29 Å) and 7.2 Ni–In (2.81 Å) bonds per nm², for the two new faces together.", "The slab's two sides differ, so its energy and stress are their means, and any pair of numbers is in the order of the terminations.", "The slab is bare and stoichiometric. A learned potential (PET-OMat) chose its cut and starting positions, from which r²SCAN relaxed it, with its middle held. A reconstruction may have been missed, and no other thickness was tried.", "The remaining notes are on the crystal's structure and ground state.", "Er is calculated as trivalent, with its 4f electrons held in the core, so their moment and levels are left out. Its PAW file is pslibrary's, regenerated with an added f projector that was set by agreement with VASP."], "values": {"mean_surface_energy_J_per_m2": 1.29, "work_function_eV": [2.94, 4.15], "mean_tensile_surface_stress_averaged_over_directions_N_per_m": 0.7, "outer_atoms_move_out_from_slab_middle_A": [{"Er": -0.07}, {"In": -0.08}]}, "structure": {"cell": {"a": 3.859, "b": 14.092, "c": 3.597}, "sites": [["Er", "4i", 0, 0.139, 0], ["Ni", "4j", 0, 0.3008, 0.5], ["In", "2c", 0.5, 0, 0.5]], "relaxed_in": "r²SCAN", "starting_structure": "a calculated one from the Materials Project", "slab": {"atoms": 10, "thickness_A": 14.1, "surface_cell": {"a": 3.6, "b": 3.86, "gamma": 90.0}}}, "ground_state": {"method": "r²SCAN", "program": "our DFT code", "energy_above_hull_meV_per_atom": 0, "magnetic_order_without_4f_moments": "none"}, "run_times": {"this_property": ["The learned potential PET-OMat, first guess at the structure, which DFT may not use (5 atoms): 8 s on 4 vCPUs (AMD EPYC).", "The learned potential PET-OMat, screening and relaxations of candidate slabs, 3 runs (at most 112 atoms): from 26 s (1 face) to 87 s (12 faces) on 16 vCPUs, summing to 2.7 min.", "Our DFT code, r²SCAN relaxation in a fixed cell, 4 runs (cell with vacuum): from 28 s (20 atoms, 50 k-points, 4 steps) to 67 s (40 atoms, 30 k-points, 5 steps) on 16 vCPUs, summing to 3.1 min.", "Our DFT code, r²SCAN single point, 4 runs: from 64 s (5 atoms, 2,128 k-points) to 1.7 min (10 atoms, 224 k-points, cell with vacuum) on 4 vCPUs (Intel Xeon), summing to 5.0 min.", "Our DFT code, r²SCAN single point, 4 runs: from 26 s (10 atoms, 1,064 k-points) to 54 s (40 atoms, 56 k-points, cell with vacuum) on 16 vCPUs, summing to 2.7 min.", "Together these used 2.6 vCPU-hours.", "These runs were for 4 cuts of its faces together."]}}